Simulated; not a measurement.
{"formula": "Sr2Rh12As7", "space_group": "P-6", "property": "Bader charges", "method": {"name": "r²SCAN, with Bader's analysis of the density", "program": "our DFT code", "known_error": "In our tests on over 100 crystals, our DFT code's and VASP's mean charges of an element differed by 0.01 e in the median, and by about 0.3 e at most, in perchlorates, where our DFT code's match a calculation with all the electrons."}, "notes": ["Sites are numbered by element in the order of the structure's list, and are given only where an element's atoms differ by 0.05 e or more.", "A Bader charge is not an oxidation state: in a salt it's usually smaller, and in an alloy it also counts how the atoms share the space.", "Our own script averages the atoms' charges, and gives any maximum of the density on a bond between two like atoms of a non-metal or metalloid to those atoms.", "Electrons between the atoms, as in an electride, count as an atom's unless the density has a maximum there."], "caution": "The crystal's structure or ground state is in some doubt; see the notes after the results.", "values": {"mean_charges_e": {"Sr": 1.37, "Rh": -0.21, "As": -0.04}, "charges_of_unlike_sites_e": {"Rh1": -0.27, "Rh2": -0.2, "Rh3": -0.29, "Rh4": -0.06, "As1": 0.09, "As2": -0.06, "As3": -0.06}, "mean_basin_volumes_Å3": {"Sr": 16.2, "Rh": 16.5, "As": 15.3}}, "structure": {"cell": {"a": 9.988, "c": 3.91}, "sites": [["Sr", "1a", 0, 0, 0], ["Sr", "1d", "1/3", "2/3", 0.5], ["Rh", "3j", 0.1075, 0.3935, 0], ["Rh", "3j", 0.3961, 0.2157, 0], ["Rh", "3k", 0.0506, 0.7745, 0.5], ["Rh", "3k", 0.5248, 0.0792, 0.5], ["As", "1e", "2/3", "1/3", 0], ["As", "3j", 0.0694, 0.6211, 0], ["As", "3k", 0.266, 0.0437, 0.5]], "relaxed_in": "r²SCAN", "starting_structure": "a calculated one from the Alexandria database"}, "ground_state": {"method": "r²SCAN", "program": "our DFT code", "energy_above_hull_meV_per_atom": 6, "magnetic_order": "none"}, "notes_on_the_results": {"notes": ["The remaining notes are on the crystal's structure and ground state.", "The crystal lies 6 meV per atom above another structure of this formula, one built by analogy with a form of Dy₂Rh₁₂As₇, in space group P-3."]}, "run_times": {"this_property": ["Our DFT code, r²SCAN single point with Bader charges (21 atoms, 325 k-points): 45 s on 16 vCPUs (Intel Xeon)."]}}